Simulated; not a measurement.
{"material": "amorphous Si₀.₉Ca₀.₁O₁.₉ on Si", "family": "amorphous insulators on silicon, germanium and other cubic channels", "design": {"channel": "Si", "host": "Si", "guest": "Ca", "share": 0.1, "nitrogen": 0}, "what": "one periodic stack of amorphous Si₀.₉Ca₀.₁O₁.₉ and Si(001), with two interfaces", "formula": "Ca4O98Si127", "method": "A stack is periodic, with two abrupt interfaces on Si(001), and has no native oxide, interlayer, hydrogen or fixed charge. The insulator has just enough extra anions to take the electrons of the faces' cut bonds. The insulator was melted and quenched between the faces by the learned potential PET-MAD, with every mass set to 25 u, under restraints that keep the channel whole, its back bonds free of anions, the anions apart and the film unpolarised. Then r²SCAN relaxed it for up to about eight steps at one k-point, with the channel's inner planes held, and lined up the two sides by the potentials at their atoms. The insulator's edges are medians over 6 cells of the glass alone, which PET-MAD quenched and r²SCAN relaxed. They are from PBE0 with 1/ε∞ of exact exchange, in one snapshot of PET-MAD's zero-point and 300 K vibrations. The channel's edges are HSE06's at r²SCAN's lattice, with the valence edge raised as spin–orbit coupling raises r²SCAN's. The code is our DFT code, but for the channel's lattice and spin–orbit shift and the glass's ε∞, which are VASP's.", "check_against_measurements": {"summary": "This method failed its check, against internal photoemission from one group on 12 channels and photoemission from seven groups on silicon. Between channels, a change in the insulator's conduction edge over the channel's valence edge was 0.68 eV off (root mean square), where 0.5 was allowed and predicting no change gives 0.70. A change of insulator was 0.69 eV off for electrons, against 0.64, and 0.87 for holes, against 0.92. Without silica, both were about twice as far off as predicting no change. Against internal photoemission, the conduction edges of insulators other than silica lay 0.5 eV too low on silicon, on average, and 0.5 eV too high on germanium. Barriers for holes were 0.7 eV too high on average, and Al₂O₃'s and HfO₂'s on silicon 0.9 to 2.3 eV too high. Nine of the alloy channels weren't compared, SiGe among them. The channel's gap, which the barrier for electrons subtracts, is unchecked, as are the density, the permittivity and the bonds.", "properties": {}}, "caveats": ["The potential feels no long-range field, and it sets where the ions near the interface end up, and so the interface's dipole. Melting eight pairs again in r²SCAN moved their mean barriers by up to 0.7 eV, and the standard errors leave that out.", "A stack has a gap if r²SCAN gives it over 0.3 eV at its one k-point. The others are averaged in, and the mean is unsound if they are the majority.", "By our own rule, a cell is partly crystallised if its cations' strongest Bragg peak is over half a perfect crystal's. Glassy ones have 0.15 to 0.4 of it, and some lie between.", "The hybrid's gaps of these glasses can miss those of real films by about 2 eV either way. Silica's is 9.9 eV against a measured 8.9 (Afanas'ev and Stesmans, 2000)."], "against_photoemission": "This very pair wasn't compared. In the check's SiO₂ on Si, the insulator's conduction edge over the channel's valence edge is 0.11 eV below the median of 3 series of measurements (whose values span 0.2 eV), and the barrier for holes is 1.13 eV above the median of 5 series of measurements (whose values span 0.5 eV). This design may miss by another amount.", "this_stack": {"electron_barrier_ev": 1.865, "hole_barrier_ev": 5.678, "r2scan_gap_at_one_k_point_ev": 0.26}, "mean_of_all_stacks": {"electron_barrier_ev": 2.688, "hole_barrier_ev": 4.856, "percent_with_a_gap": 70.0}, "partly_crystallised": false, "strongest_bragg_peak_of_the_cations": 0.208, "mean_atom_of_the_channel_faces": {"bonds_to_insulator_anions": 2.062, "bonds_to_insulator_cations": 0.0, "bonds_along_the_face": 0.0, "share_with_under_four_bonds": 0.062}, "largest_force_left_ev_angstrom": 0.098, "quench_ps": 13.8, "structure_from_learned_potential": {"lattice_angstrom": [[10.88, 0.0, 0.0], [0.0, 10.88, 0.0], [0.0, 0.0, 32.821]], "sites_fractional": [["Si", 0.9937, 0.0358, 0.4345], ["Si", 0.2209, 0.2232, 0.4177], ["Si", 0.9723, 0.4813, 0.4069], ["Si", 0.2663, 0.7897, 0.4201], ["Si", 0.4941, 0.9732, 0.4128], ["Si", 0.7684, 0.2743, 0.4078], ["Si", 0.5298, 0.5427, 0.4003], ["Si", 0.7423, 0.7292, 0.4111], ["Si", 0.1285, 0.3718, 0.3739], ["Si", 0.3694, 0.1179, 0.3765], ["Si", 0.1128, 0.8907, 0.38], ["Si", 0.361, 0.6412, 0.3742], ["Si", 0.6191, 0.3747, 0.3695], ["Si", 0.8822, 0.1239, 0.3725], ["Si", 0.6295, 0.8688, 0.3705], ["Si", 0.8731, 0.6251, 0.3671], ["Si", 0.0023, 0.2504, 0.331], ["Si", 0.2439, 0.9982, 0.3333], ["Si", 0.0054, 0.7575, 0.3328], ["Si", 0.2504, 0.5005, 0.3328], ["Si", 0.4904, 0.2444, 0.3325], ["Si", 0.7528, 0.0017, 0.3318], ["Si", 0.5001, 0.7488, 0.3305], ["Si", 0.7479, 0.4984, 0.3285], ["Si", 0.125, 0.125, 0.29], ["Si", 0.375, 0.375, 0.29], ["Si", 0.125, 0.625, 0.29], ["Si", 0.375, 0.875, 0.29], ["Si", 0.625, 0.125, 0.29], ["Si", 0.875, 0.375, 0.29], ["Si", 0.625, 0.625, 0.29], ["Si", 0.875, 0.875, 0.29], ["Si", 0.0, 0.0, 0.2486], ["Si", 0.25, 0.25, 0.2486], ["Si", 0.0, 0.5, 0.2486], ["Si", 0.25, 0.75, 0.2486], ["Si", 0.5, 0.0, 0.2486], ["Si", 0.75, 0.25, 0.2486], ["Si", 0.5, 0.5, 0.2486], ["Si", 0.75, 0.75, 0.2486], ["Si", 0.125, 0.375, 0.2072], ["Si", 0.375, 0.125, 0.2072], ["Si", 0.125, 0.875, 0.2072], ["Si", 0.375, 0.625, 0.2072], ["Si", 0.625, 0.375, 0.2072], ["Si", 0.875, 0.125, 0.2072], ["Si", 0.625, 0.875, 0.2072], ["Si", 0.875, 0.625, 0.2072], ["Si", 0.0, 0.25, 0.1657], ["Si", 0.25, 0.0, 0.1657], ["Si", 0.0, 0.75, 0.1657], ["Si", 0.25, 0.5, 0.1657], ["Si", 0.5, 0.25, 0.1657], ["Si", 0.75, 0.0, 0.1657], ["Si", 0.5, 0.75, 0.1657], ["Si", 0.75, 0.5, 0.1657], ["Si", 0.125, 0.125, 0.1243], ["Si", 0.375, 0.375, 0.1243], ["Si", 0.125, 0.625, 0.1243], ["Si", 0.375, 0.875, 0.1243], ["Si", 0.625, 0.125, 0.1243], ["Si", 0.875, 0.375, 0.1243], ["Si", 0.625, 0.625, 0.1243], ["Si", 0.875, 0.875, 0.1243], ["Si", 0.011, 0.9871, 0.0858], ["Si", 0.2515, 0.2529, 0.0813], ["Si", 0.9981, 0.4993, 0.0823], ["Si", 0.2512, 0.7523, 0.0809], ["Si", 0.4997, 0.9984, 0.0808], ["Si", 0.747, 0.2524, 0.083], ["Si", 0.4955, 0.5039, 0.0834], ["Si", 0.7484, 0.7501, 0.0809], ["Si", 0.1214, 0.3769, 0.0395], ["Si", 0.3774, 0.1267, 0.0391], ["Si", 0.1239, 0.8709, 0.0374], ["Si", 0.3714, 0.6225, 0.0392], ["Si", 0.6212, 0.3857, 0.042], ["Si", 0.8773, 0.1083, 0.051], ["Si", 0.6209, 0.8734, 0.0368], ["Si", 0.8759, 0.623, 0.0399], ["Si", 0.0043, 0.2193, 0.009], ["Si", 0.2195, 0.0319, 0.9996], ["Si", 0.9974, 0.7411, 0.9944], ["Si", 0.2166, 0.5304, 0.9975], ["Si", 0.5098, 0.2549, 0.9995], ["Si", 0.7934, 0.9657, 0.0042], ["Si", 0.5133, 0.7228, 0.996], ["Si", 0.7299, 0.5215, 0.9978], ["O", 0.2373, 0.2899, 0.9068], ["Si", 0.9689, 0.1573, 0.5913], ["O", 0.7304, 0.4516, 0.774], ["O", 0.7918, 0.8526, 0.6412], ["O", 0.8314, 0.2355, 0.7401], ["O", 0.6566, 0.8431, 0.5168], ["Si", 0.044, 0.7892, 0.5934], ["Si", 0.6185, 0.972, 0.5386], ["O", 0.6462, 0.3927, 0.6233], ["O", 0.6335, 0.4637, 0.851], ["O", 0.8128, 0.6101, 0.8269], ["O", 0.9235, 0.0521, 0.8231], ["O", 0.1449, 0.3921, 0.4999], ["O", 0.6297, 0.6277, 0.4235], ["O", 0.1798, 0.3944, 0.7644], ["O", 0.9747, 0.7338, 0.9408], ["Si", 0.665, 0.7069, 0.5352], ["O", 0.7244, 0.0424, 0.8685], ["Ca", 0.965, 0.9631, 0.7572], ["Si", 0.8281, 0.3539, 0.5465], ["O", 0.2999, 0.1569, 0.6915], ["Si", 0.589, 0.4194, 0.6682], ["O", 0.7773, 0.237, 0.9134], ["O", 0.6986, 0.0763, 0.5157], ["Si", 0.2679, 0.949, 0.9088], ["O", 0.0019, 0.2704, 0.7955], ["O", 0.264, 0.6275, 0.7391], ["O", 0.7795, 0.4818, 0.9543], ["O", 0.507, 0.2324, 0.5829], ["O", 0.6801, 0.3585, 0.5431], ["O", 0.8672, 0.2239, 0.5627], ["O", 0.2187, 0.2394, 0.8268], ["O", 0.9215, 0.0017, 0.6926], ["O", 0.7871, 0.0422, 0.9609], ["O", 0.4338, 0.7546, 0.7075], ["Si", 0.3133, 0.7134, 0.592], ["O", 0.3, 0.2918, 0.6224], ["Si", 0.7133, 0.0868, 0.4665], ["Si", 0.5824, 0.3596, 0.5801], ["O", 0.1104, 0.1315, 0.9871], ["O", 0.3063, 0.2695, 0.5402], ["Si", 0.4836, 0.693, 0.6653], ["O", 0.6293, 0.6322, 0.9844], ["Si", 0.9029, 0.732, 0.8212], ["O", 0.2541, 0.4118, 0.6904], ["Si", 0.6674, 0.8356, 0.6154], ["O", 0.0197, 0.5812, 0.5283], ["O", 0.8936, 0.2603, 0.9778], ["O", 0.7981, 0.645, 0.5266], ["Si", 0.2748, 0.4731, 0.7355], ["O", 0.6364, 0.2083, 0.9774], ["O", 0.9324, 0.6917, 0.5941], ["O", 0.8049, 0.845, 0.8308], ["O", 0.8999, 0.3834, 0.5041], ["O", 0.0425, 0.9695, 0.4799], ["Si", 0.3575, 0.2212, 0.5837], ["O", 0.4445, 0.3428, 0.8187], ["O", 0.4094, 0.4205, 0.7491], ["Si", 0.52, 0.3676, 0.8599], ["Si", 0.7222, 0.3283, 0.7448], ["O", 0.2854, 0.9265, 0.7372], ["Si", 0.4691, 0.6999, 0.8197], ["O", 0.5645, 0.8057, 0.6489], ["O", 0.2763, 0.9869, 0.9559], ["O", 0.707, 0.2285, 0.4509], ["Si", 0.2878, 0.0861, 0.7357], ["O", 0.6311, 0.7769, 0.8978], ["O", 0.4748, 0.999, 0.5305], ["Si", 0.1783, 0.2009, 0.8732], ["Si", 0.1455, 0.2626, 0.7847], ["O", 0.1995, 0.7298, 0.4575], ["Si", 0.0223, 0.8059, 0.9009], ["Si", 0.8444, 0.9642, 0.8563], ["Si", 0.0923, 0.9785, 0.5266], ["O", 0.3248, 0.0783, 0.5887], ["O", 0.2247, 0.0624, 0.8802], ["O", 0.2398, 0.9659, 0.5241], ["Ca", 0.0048, 0.7488, 0.4778], ["O", 0.169, 0.7166, 0.6002], ["O", 0.0989, 0.1481, 0.4342], ["Si", 0.2859, 0.3472, 0.4991], ["O", 0.9373, 0.9287, 0.8928], ["Si", 0.9039, 0.9491, 0.6477], ["Si", 0.0205, 0.4663, 0.4959], ["Si", 0.4388, 0.5471, 0.533], ["Si", 0.3289, 0.2942, 0.6705], ["Si", 0.4891, 0.7856, 0.905], ["O", 0.0389, 0.8501, 0.5473], ["O", 0.5528, 0.5637, 0.674], ["O", 0.8477, 0.0385, 0.4521], ["O", 0.3834, 0.4609, 0.4971], ["Si", 0.4575, 0.2946, 0.7724], ["O", 0.3871, 0.8786, 0.43], ["O", 0.7007, 0.3835, 0.6983], ["O", 0.2697, 0.4852, 0.9526], ["O", 0.4037, 0.9051, 0.8939], ["O", 0.1662, 0.8406, 0.9021], ["O", 0.0286, 0.8846, 0.6301], ["O", 0.3851, 0.1636, 0.7641], ["O", 0.4474, 0.7489, 0.9511], ["O", 0.6427, 0.9565, 0.5872], ["Ca", 0.895, 0.2166, 0.6764], ["O", 0.3819, 0.7706, 0.7889], ["O", 0.5545, 0.6257, 0.5165], ["O", 0.9889, 0.7161, 0.8623], ["O", 0.0279, 0.2102, 0.8726], ["O", 0.4749, 0.3252, 0.6752], ["O", 0.5955, 0.2628, 0.76], ["O", 0.1549, 0.1341, 0.7556], ["O", 0.0109, 0.536, 0.4523], ["O", 0.1169, 0.6361, 0.9888], ["O", 0.97, 0.7681, 0.7805], ["O", 0.3317, 0.6318, 0.5515], ["O", 0.8001, 0.2521, 0.8377], ["Si", 0.7739, 0.1908, 0.9596], ["O", 0.5917, 0.0202, 0.4475], ["O", 0.8673, 0.4645, 0.5777], ["Si", 0.3387, 0.3744, 0.9299], ["O", 0.5738, 0.2337, 0.8714], ["O", 0.4184, 0.2994, 0.9626], ["Si", 0.352, 0.9713, 0.5561], ["O", 0.4828, 0.4653, 0.5711], ["O", 0.883, 0.8528, 0.9944], ["O", 0.8669, 0.3813, 0.4188], ["O", 0.8761, 0.0632, 0.617], ["O", 0.3761, 0.6618, 0.6331], ["O", 0.4328, 0.4243, 0.8945], ["Si", 0.9385, 0.2014, 0.833], ["Ca", 0.7783, 0.6426, 0.9153], ["O", 0.4318, 0.6919, 0.8654], ["O", 0.0539, 0.0876, 0.5568], ["O", 0.5822, 0.6343, 0.7991], ["Si", 0.9005, 0.5959, 0.5589], ["O", 0.6612, 0.7169, 0.5848], ["O", 0.3012, 0.2708, 0.4572], ["Si", 0.6945, 0.534, 0.8121], ["Si", 0.3309, 0.7713, 0.7412], ["Si", 0.714, 0.1901, 0.8731], ["O", 0.369, 0.8468, 0.582], ["O", 0.8267, 0.7727, 0.447], ["O", 0.0282, 0.2404, 0.6251]]}, "structure_after_r2scan": {"lattice_angstrom": [[10.88, 0.0, 0.0], [0.0, 10.88, 0.0], [0.0, 0.0, 32.821]], "sites_fractional": [["Si", 0.9941, 0.0326, 0.4306], ["Si", 0.2212, 0.2199, 0.4171], ["Si", 0.9749, 0.4773, 0.4065], ["Si", 0.2721, 0.7867, 0.4206], ["Si", 0.4956, 0.9713, 0.4127], ["Si", 0.7697, 0.2748, 0.4084], ["Si", 0.5355, 0.5452, 0.3989], ["Si", 0.7462, 0.7284, 0.4119], ["Si", 0.131, 0.3702, 0.3738], ["Si", 0.3718, 0.117, 0.3769], ["Si", 0.1167, 0.8875, 0.3817], ["Si", 0.3634, 0.6397, 0.3744], ["Si", 0.6213, 0.3734, 0.3698], ["Si", 0.8821, 0.1248, 0.3731], ["Si", 0.6325, 0.8687, 0.371], ["Si", 0.8766, 0.6246, 0.3678], ["Si", 0.0017, 0.2502, 0.3309], ["Si", 0.244, 0.9978, 0.3337], ["Si", 0.0074, 0.7582, 0.333], ["Si", 0.2514, 0.5006, 0.3325], ["Si", 0.4913, 0.2444, 0.3323], ["Si", 0.7535, 0.0027, 0.3317], ["Si", 0.5023, 0.7494, 0.3307], ["Si", 0.7496, 0.4999, 0.3288], ["Si", 0.125, 0.125, 0.29], ["Si", 0.375, 0.375, 0.29], ["Si", 0.125, 0.625, 0.29], ["Si", 0.375, 0.875, 0.29], ["Si", 0.625, 0.125, 0.29], ["Si", 0.875, 0.375, 0.29], ["Si", 0.625, 0.625, 0.29], ["Si", 0.875, 0.875, 0.29], ["Si", 0.0, 0.0, 0.2486], ["Si", 0.25, 0.25, 0.2486], ["Si", 0.0, 0.5, 0.2486], ["Si", 0.25, 0.75, 0.2486], ["Si", 0.5, 0.0, 0.2486], ["Si", 0.75, 0.25, 0.2486], ["Si", 0.5, 0.5, 0.2486], ["Si", 0.75, 0.75, 0.2486], ["Si", 0.125, 0.375, 0.2072], ["Si", 0.375, 0.125, 0.2072], ["Si", 0.125, 0.875, 0.2072], ["Si", 0.375, 0.625, 0.2072], ["Si", 0.625, 0.375, 0.2072], ["Si", 0.875, 0.125, 0.2072], ["Si", 0.625, 0.875, 0.2072], ["Si", 0.875, 0.625, 0.2072], ["Si", 0.0, 0.25, 0.1657], ["Si", 0.25, 0.0, 0.1657], ["Si", 0.0, 0.75, 0.1657], ["Si", 0.25, 0.5, 0.1657], ["Si", 0.5, 0.25, 0.1657], ["Si", 0.75, 0.0, 0.1657], ["Si", 0.5, 0.75, 0.1657], ["Si", 0.75, 0.5, 0.1657], ["Si", 0.125, 0.125, 0.1243], ["Si", 0.375, 0.375, 0.1243], ["Si", 0.125, 0.625, 0.1243], ["Si", 0.375, 0.875, 0.1243], ["Si", 0.625, 0.125, 0.1243], ["Si", 0.875, 0.375, 0.1243], ["Si", 0.625, 0.625, 0.1243], ["Si", 0.875, 0.875, 0.1243], ["Si", 0.0092, 0.9886, 0.086], ["Si", 0.2495, 0.2539, 0.0817], ["Si", 0.999, 0.4991, 0.0828], ["Si", 0.2498, 0.7532, 0.0814], ["Si", 0.4988, 0.0, 0.0814], ["Si", 0.7476, 0.2507, 0.0832], ["Si", 0.497, 0.504, 0.0839], ["Si", 0.7487, 0.7513, 0.0813], ["Si", 0.1197, 0.3759, 0.0393], ["Si", 0.3748, 0.1281, 0.0402], ["Si", 0.1234, 0.8739, 0.0379], ["Si", 0.3719, 0.6236, 0.0408], ["Si", 0.6238, 0.3861, 0.0427], ["Si", 0.8754, 0.1064, 0.0501], ["Si", 0.6201, 0.8766, 0.0373], ["Si", 0.8786, 0.6247, 0.0411], ["Si", 0.002, 0.219, 0.0086], ["Si", 0.2186, 0.0338, 0.0008], ["Si", 0.0053, 0.7392, 0.9956], ["Si", 0.2224, 0.5284, 0.9995], ["Si", 0.5119, 0.2525, 0.0026], ["Si", 0.7927, 0.9607, 0.0032], ["Si", 0.5127, 0.725, 0.9982], ["Si", 0.7338, 0.5226, 0.9999], ["O", 0.2509, 0.2974, 0.9074], ["Si", 0.9681, 0.157, 0.5905], ["O", 0.7375, 0.4573, 0.7731], ["O", 0.7902, 0.8533, 0.6413], ["O", 0.8328, 0.2393, 0.74], ["O", 0.6471, 0.8402, 0.5169], ["Si", 0.0433, 0.7891, 0.593], ["Si", 0.6172, 0.9721, 0.5378], ["O", 0.6437, 0.3983, 0.6233], ["O", 0.6406, 0.4707, 0.8488], ["O", 0.825, 0.6196, 0.8219], ["O", 0.9311, 0.0632, 0.8259], ["O", 0.1407, 0.3863, 0.5026], ["O", 0.6326, 0.6271, 0.4242], ["O", 0.1838, 0.4016, 0.765], ["O", 0.9946, 0.74, 0.9414], ["Si", 0.6617, 0.7047, 0.535], ["O", 0.7325, 0.0508, 0.87], ["Ca", 0.9558, 0.9759, 0.7582], ["Si", 0.8247, 0.3554, 0.5467], ["O", 0.298, 0.1669, 0.6927], ["Si", 0.5878, 0.4249, 0.6682], ["O", 0.7418, 0.2449, 0.9186], ["O", 0.7011, 0.0729, 0.5153], ["Si", 0.2742, 0.9563, 0.9096], ["O", 0.0052, 0.2806, 0.7981], ["O", 0.2639, 0.6364, 0.7405], ["O", 0.7881, 0.5006, 0.9556], ["O", 0.5056, 0.2332, 0.5855], ["O", 0.6765, 0.3589, 0.5436], ["O", 0.8626, 0.2268, 0.5646], ["O", 0.2233, 0.2471, 0.8276], ["O", 0.9198, 0.0033, 0.6923], ["O", 0.7908, 0.0374, 0.9595], ["O", 0.4316, 0.7603, 0.7068], ["Si", 0.3126, 0.7154, 0.5918], ["O", 0.2973, 0.296, 0.6226], ["Si", 0.7167, 0.0838, 0.4657], ["Si", 0.5791, 0.3611, 0.5806], ["O", 0.1089, 0.1312, 0.9871], ["O", 0.307, 0.2664, 0.5405], ["Si", 0.4828, 0.6972, 0.665], ["O", 0.6295, 0.6342, 0.9881], ["Si", 0.9119, 0.7424, 0.8204], ["O", 0.2531, 0.4204, 0.6906], ["Si", 0.6668, 0.8358, 0.6146], ["O", 0.0188, 0.5807, 0.5282], ["O", 0.8926, 0.2569, 0.976], ["O", 0.7955, 0.645, 0.527], ["Si", 0.2759, 0.4823, 0.7356], ["O", 0.6391, 0.1868, 0.9867], ["O", 0.9323, 0.6909, 0.5939], ["O", 0.8132, 0.8552, 0.8307], ["O", 0.8975, 0.3843, 0.5047], ["O", 0.044, 0.9659, 0.4789], ["Si", 0.356, 0.222, 0.5844], ["O", 0.4417, 0.3645, 0.8179], ["O", 0.4121, 0.4307, 0.7476], ["Si", 0.5259, 0.3773, 0.8581], ["Si", 0.7239, 0.3337, 0.7448], ["O", 0.2913, 0.9369, 0.7385], ["Si", 0.4802, 0.7094, 0.8197], ["O", 0.5645, 0.8094, 0.6488], ["O", 0.2762, 0.9887, 0.9571], ["O", 0.7105, 0.227, 0.4518], ["Si", 0.2891, 0.0961, 0.7368], ["O", 0.639, 0.7983, 0.901], ["O", 0.4736, 0.0045, 0.5321], ["Si", 0.188, 0.2097, 0.8746], ["Si", 0.1479, 0.2715, 0.7861], ["O", 0.2094, 0.7276, 0.4592], ["Si", 0.0329, 0.8103, 0.9003], ["Si", 0.8514, 0.9716, 0.8578], ["Si", 0.09, 0.9783, 0.5252], ["O", 0.3238, 0.0792, 0.5907], ["O", 0.2333, 0.0711, 0.8814], ["O", 0.2381, 0.9684, 0.5255], ["Ca", 0.0123, 0.7482, 0.4747], ["O", 0.1686, 0.7175, 0.6008], ["O", 0.1011, 0.1448, 0.4345], ["Si", 0.282, 0.3436, 0.4993], ["O", 0.9431, 0.9316, 0.8941], ["Si", 0.9034, 0.9484, 0.6474], ["Si", 0.0198, 0.4649, 0.4959], ["Si", 0.4349, 0.5453, 0.5329], ["Si", 0.3272, 0.3023, 0.6704], ["Si", 0.4965, 0.7959, 0.9069], ["O", 0.038, 0.8515, 0.5477], ["O", 0.5525, 0.5691, 0.6751], ["O", 0.8502, 0.0338, 0.4523], ["O", 0.3767, 0.4596, 0.4979], ["Si", 0.4589, 0.3075, 0.7726], ["O", 0.3908, 0.878, 0.4317], ["O", 0.6978, 0.3869, 0.6986], ["O", 0.2851, 0.4849, 0.9556], ["O", 0.4112, 0.9151, 0.8959], ["O", 0.1759, 0.8477, 0.9], ["O", 0.0275, 0.8822, 0.6307], ["O", 0.3855, 0.1764, 0.7648], ["O", 0.4527, 0.7506, 0.9519], ["O", 0.6445, 0.9564, 0.5866], ["Ca", 0.9025, 0.2149, 0.6763], ["O", 0.3924, 0.7776, 0.7885], ["O", 0.5539, 0.619, 0.517], ["O", 0.9995, 0.7254, 0.8609], ["O", 0.0378, 0.2208, 0.8755], ["O", 0.473, 0.3315, 0.6753], ["O", 0.5973, 0.2715, 0.7618], ["O", 0.1559, 0.1432, 0.7569], ["O", 0.0159, 0.5327, 0.4522], ["O", 0.1236, 0.6346, 0.9901], ["O", 0.9794, 0.7852, 0.7802], ["O", 0.3318, 0.6343, 0.5516], ["O", 0.811, 0.2643, 0.8439], ["Si", 0.7685, 0.1848, 0.9621], ["O", 0.5921, 0.0193, 0.4481], ["O", 0.8637, 0.4659, 0.578], ["Si", 0.3542, 0.3776, 0.9313], ["O", 0.5755, 0.2381, 0.8635], ["O", 0.4356, 0.2959, 0.9617], ["Si", 0.3504, 0.9741, 0.557], ["O", 0.4763, 0.4636, 0.5717], ["O", 0.8683, 0.8376, 0.9908], ["O", 0.8702, 0.3791, 0.4206], ["O", 0.8775, 0.0628, 0.6169], ["O", 0.376, 0.6634, 0.633], ["O", 0.4471, 0.429, 0.8957], ["Si", 0.9465, 0.2118, 0.8366], ["Ca", 0.7799, 0.6947, 0.9354], ["O", 0.4469, 0.7042, 0.8656], ["O", 0.0491, 0.0882, 0.5553], ["O", 0.593, 0.6447, 0.7988], ["Si", 0.8996, 0.596, 0.5584], ["O", 0.6579, 0.7158, 0.5849], ["O", 0.2981, 0.2678, 0.4578], ["Si", 0.7048, 0.5425, 0.8111], ["Si", 0.3337, 0.7795, 0.742], ["Si", 0.7129, 0.1977, 0.8744], ["O", 0.368, 0.8496, 0.583], ["O", 0.8262, 0.7683, 0.4496], ["O", 0.0317, 0.2364, 0.6245]]}, "definitions": "The barrier for holes is the channel's valence edge less the insulator's, and that for electrons is the insulator's conduction edge less the channel's. By our own rule, the glass's valence edge passes over one filled level for every 20 anions, which in oxides usually puts it 0.2 to 0.7 eV under the highest, and with nitrogen can put it further. Its conduction edge passes over up to as many empty levels that are spread over fewer than ten atoms.", "run_times": ["r²SCAN and HSE06 on the channel's crystal in our DFT code (8 atoms): 26 s on 16 vCPUs (Intel Xeon).", "melt, quench and vibrations of the glass with PET-MAD, 6 runs (116 atoms): 1,632 to 4,626 s each on 4 vCPUs (AMD EPYC, Intel Xeon).", "r²SCAN relaxation of the glass in our DFT code, 6 runs (116 atoms): 121 to 606 s each on 16 vCPUs (AMD EPYC, Intel Xeon).", "levels of the glass in our DFT code, once with HSE06 and twice with dielectric-dependent PBE0, 6 runs (116 atoms): 192 to 542 s each on 16 vCPUs (AMD EPYC, Intel Xeon).", "melt and quench of the insulator on the channel with PET-MAD, 10 runs (229 atoms): 772 to 1,442 s each on 16 vCPUs (AMD EPYC, Intel Xeon).", "r²SCAN relaxation of the stack in our DFT code, 10 runs (229 atoms): 102 to 323 s each on 16 vCPUs (AMD EPYC, Intel Xeon)."]}